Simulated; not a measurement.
{"formula": "Mg3Al2N4", "space_group": "C2/c", "property": "large polarons", "method": {"name": "r²SCAN, by Fröhlich's model and Feynman's solution of it, from the band masses, the Born charges and the vibrations at Γ", "program": "dft", "known_error": "In our tests on six simple semiconductors and halides, the electrons' coupling lay within 20% of the value that follows from measurements in five (listed by Devreese, arXiv:cond-mat/0004497) and was half of it in CuCl (whose measured phonon we took from memory), and holes, edges of d or f bands and compounds of Pb, Bi or Po weren't tested."}, "notes": ["Masses are in electron masses, at the polar phonons' energy from each band edge, and α is the Fröhlich coupling. The model leaves out short-range forces, which can trap a carrier whatever its α.", "The remaining notes are on the crystal's structure and ground state.", "The gap in r²SCAN is typically 20 to 30% too narrow, by our tests."], "structure": {"cell": {"a": 9.879, "b": 7.23, "c": 5.436, "beta": 90.19}, "sites": [["Mg", "4e", 0, 0.0986, 0.25], ["Mg", "8f", 0.1121, 0.3748, 0.0308], ["Al", "8f", 0.19, 0.1241, 0.6067], ["N", "8f", 0.1195, 0.3364, 0.4348], ["N", "8f", 0.1419, 0.0909, 0.9338]], "relaxed_in": "r²SCAN", "starting_structure": "a calculated one from the Alexandria database"}, "values": {"electron_frohlich_coupling": 1.17, "electron_polaron_binding_meV": 88, "electron_polaron_mass_m_e": 0.37, "hole_frohlich_coupling": null, "hole_polaron_binding_meV": null, "hole_polaron_mass_m_e": null, "mean_longitudinal_polar_phonon_meV": 74}, "ground_state": {"method": "r²SCAN", "program": "dft", "energy_above_hull_meV_per_atom": 97, "magnetic_order": "none"}, "notes_on_the_results": {"notes": ["ε∞ is 4.47 and ε₀ is 15.2, and 1/ε∞ − 1/ε₀, as a mean over directions, is 0.153. The longitudinal polar modes that screen most lie between 25 and 106 meV. One mean stands for them only roughly.", "Electrons, at Γ: the conductivity mass is 0.30, and α uses ⟨√m⟩² = 0.30. Summed over the polar modes, α is 1.17, and with a mean phonon of 74 meV the length √(ħ/2mω) is 13.2 Å. The polaron is bound by 87.6 meV, and its mass is 0.37.", "Holes, at Γ: the conductivity mass is 1.8, and α uses ⟨√m⟩² = 2.8. Summed over the polar modes, α is 3.42, and with a mean phonon of 76 meV the length √(ħ/2mω) is 4.2 Å. The polaron is bound by 273 meV, and its mass is 6.0. With the band's anisotropy, the coupling adds to the polaron's mass, to first order, as α = 5.48 would in a round band. By direction and band, the masses run from about 0.28 to 12 or more, so one mass stands for them only roughly. So heavy a carrier, with so short a length, may really be a small polaron, which this model doesn't describe. Many carriers would lie further from the edge than the band was followed, so the conductivity mass and the polaron's mass are rough. The band is no ellipsoid, and by a rough estimate its warping could change the polaron's mass by a tenth to a fifth. None of these numbers for the holes counts as a value, since in some directions their band turns back short of the energy at which its mass is fitted, so that the fitted masses jump from one direction to the next.", "Each band within 0.12 eV of an edge is calculated out to 0.4 Å⁻¹ from it, and interpolated smoothly between the calculated directions. The conductivity mass is from the carriers' mean squared speed in those bands, by Boltzmann's weights. Their kT is set to two fifths of the phonons' energy, so that a parabolic band's current would be carried at that energy.", "For the coupling and the range of masses, a band is taken as a parabola in each direction, which understates α and the polaron's mass where it flattens further out. Where it doesn't reach the phonons' energy, the parabola is fitted where it comes nearest to that, and is rough. In the coupling, a split-off band counts by its Boltzmann factor at 300 K, or is left out if it's over 0.04 eV away and flat in some direction. A polaron's mass is the conductivity mass times the factor that Feynman's whole solution gives for the ellipsoid that best fits its band."]}, "run_times": {"this_property": ["r²SCAN DFPT Γ-point phonons, permittivity and Born charges with their ground state (18 atoms, 50 k-points, further k-points of its own for the field's response): 28 s on 16 vCPUs (AMD EPYC).", "r²SCAN single point with band energies (18 atoms, 50 k-points, bands at 105 k-points): 8 s on 16 vCPUs (AMD EPYC).", "Together these used 9.6 vCPU-minutes."]}}